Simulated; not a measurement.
{"formula": "TaRuGa", "space_group": "P-62m", "property": "relaxed structure and formation energy", "method": {"name": "r²SCAN", "program": "dft", "known_error": "On alloys and other crystals with few anions or none in our tests, it missed measured formation enthalpies by 0.05 eV per atom and volumes by 1.5% on average. Its competing phases and elements may have used any of our builds. Put on one zero, their energies agreed within 0.13 meV per atom in nine of ten, but about one magnetic run in fifty ended in another state."}, "notes": ["A learned potential took the relaxation's first steps, and DFT finished it. No distortion of lower symmetry was looked for, except any that an order of spins or orbitals brings, so the crystal may be unstable against one.", "The values with spin–orbit coupling rest on a further run, with no atom moved. All the others leave it out.", "The hull is built from a list of measured and predicted phases of these elements, in the same method. Most of those were relaxed by a learned potential and then loosely by DFT, which in a few left the potential's cell as it was.", "In our tests the cohesive energies of 22 transition metals missed by 0.4 eV per atom on average, and a compound carries its elements' errors in proportion.", "The states at the Fermi level are averaged over about 0.1 eV.", "A label such as Ru1 counts that element's sites, in the structure's order.", "The formation energy is relative to bcc Ta, hcp Ru and α-Ga.", "Our list of phases has no other structure of this formula, so none was compared."], "values": {"formation_energy_eV_per_atom": -0.43, "energy_above_hull_meV_per_atom": 119, "cohesive_energy_eV_per_atom": 6.13, "band_gap_eV": 0.0, "states_at_fermi_level_per_eV_per_atom": 0.26, "unenhanced_sommerfeld_coefficient_mJ_per_K2_per_mol_of_atoms": 0.62, "density_g_per_cm3": 12.65, "volume_Å3_per_atom": 15.39, "magnetic_order": "none", "formation_energy_with_spin_orbit_eV_per_atom": -0.433, "band_gap_with_spin_orbit_eV": 0.0, "states_at_fermi_level_with_spin_orbit_per_eV_per_atom": 0.26, "dimensions_of_bonding": 3, "is_polar": false, "nearest_neighbours_Å": {"Ru–Ga": 2.57, "Ta–Ru": 2.72}, "neighbours": {"Ta": "5 Ru (1 at 2.72 and 4 at 2.74 Å), 6 Ga (2 at 2.88 and 4 at 2.90 Å) and 2 Ta at 3.05 Å", "Ru1": "6 Ga at 2.57 Å, 3 Ta at 2.72 Å and 2 Ru at 3.05 Å", "Ru2": "3 Ga at 2.60 Å, 6 Ta at 2.74 Å and 2 Ru at 3.05 Å", "Ga": "4 Ru (2 at 2.57 and 2 at 2.60 Å), 6 Ta (2 at 2.88 and 4 at 2.90 Å) and 2 Ga at 3.05 Å [anticuboctahedron]"}, "lowest_mixture_of_other_formulas": [{"formula": "Ru2TaGa", "space_group": "Fm-3m", "share_of_atoms": 0.627, "formation_energy_eV_per_atom": -0.656, "structure_is_from": "the Materials Project"}, {"formula": "Ta3Ga2", "space_group": "P4/mbm", "share_of_atoms": 0.294, "formation_energy_eV_per_atom": -0.364, "structure_is_from": "the Materials Project"}, {"formula": "RuGa3", "space_group": "P4_2/mnm", "share_of_atoms": 0.078, "formation_energy_eV_per_atom": -0.398, "structure_is_from": "the Materials Project"}], "energy_above_that_mixture_meV_per_atom": 119}, "structure": {"cell": {"a": 7.236, "c": 3.055}, "sites": [["Ta", "3f", 0.3766, 0, 0], ["Ru", "1a", 0, 0, 0], ["Ru", "2d", "1/3", "2/3", 0.5], ["Ga", "3g", 0.7141, 0, 0.5]], "relaxed_in": "r²SCAN", "before_relaxation": {"source": "a calculated one from the Alexandria database", "space_group": "P-62m", "cell": {"a": 7.308, "c": 3.056}, "sites": [["Ta", "3f", 0.3749, 0, 0], ["Ru", "1a", 0, 0, 0], ["Ru", "2d", "1/3", "2/3", 0.5], ["Ga", "3g", 0.7125, 0, 0.5]]}}, "notes_on_the_results": {"notes": ["No lower state came from starting with parallel spins.", "Its electrons could fill whole bands, but these overlap the next by at least 1.00 eV."]}, "run_times": {"relaxation_and_ground_state": ["The learned potential PET-MAD, first guess at the structure, which DFT may not use (9 atoms): 7 s on 4 vCPUs (AMD EPYC).", "r²SCAN single point, 5 runs (9 atoms): from 7 s (300 k-points, light settings) to 21 s (784 k-points) on 4 vCPUs (Intel Xeon), summing to 76 s.", "r²SCAN relaxation (9 atoms, 300 k-points, 6 steps): 16 s on 4 vCPUs (Intel Xeon).", "r²SCAN single point with band energies (9 atoms, 468 k-points, bands at 152 k-points): 10 s on 16 vCPUs (Intel Xeon).", "r²SCAN single point with density of states (9 atoms, 160 k-points, 1,280-point k-mesh for the density of states): 14 s on 4 vCPUs (Intel Xeon).", "r²SCAN+SOC single point with density of states (9 atoms, 160 k-points, 1,280-point k-mesh for the density of states): 22 s on 16 vCPUs (Intel Xeon).", "Together these used 16 vCPU-minutes."]}}